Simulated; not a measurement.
{"formula": "Sr2PtGaN", "space_group": "P2_1/m", "property": "optical response and colour of a metal", "method": {"name": "r²SCAN", "program": "dft", "known_error": "In our tests on 21 metals, its reflectance near 633 nm missed the measured one by 4 percentage points in the median, but by 19 to 28 in copper, TiN and AuAl₂, and in an earlier test by 38 in VN."}, "notes": ["The spectrum is that of independent particles, without local fields or spin–orbit coupling. The free electrons' damping isn't calculated, but taken as 0.1 eV. The transitions between bands are smeared by 0.1 eV, and their lifetimes, which would smooth peaks and dips, are left out.", "A reflectance is a flat surface's at normal incidence, and the colour is that of its mirror reflection in daylight. They and ε are means over polarisations. The film is free-standing and has that mean ε, and the sunlight is AM1.5G. The sphere is far smaller than the wavelength, and a value for a range is a mean over photon energy. The dip is the lowest clear local minimum from 390 to 750 nm, and its place is only rough.", "The lowest plasmon is taken as the first energy at which ε₁ rises through zero with an ε₂ under 2, or under 5 if that zero is sharp. The strongest peak of energy loss can lie far higher. Over 8 eV ε₁ often grazes zero, so the plasmon can be many eV wide, and another zero could have counted. Its energy hasn't been tested against measurement."], "structure": {"cell": {"a": 6.728, "b": 4.126, "c": 8.676, "beta": 109.24}, "sites": [["Sr", "2e", 0.1667, 0.25, 0.3737], ["Sr", "2e", 0.2126, 0.25, 0.9687], ["Pt", "2e", 0.6678, 0.25, 0.3033], ["Ga", "2e", 0.5277, 0.25, 0.7336], ["N", "2e", 0.8214, 0.25, 0.8296]], "relaxed_in": "r²SCAN", "starting_structure": "a calculated one from the Alexandria database"}, "values": {"unscreened_plasma_energy_of_free_electrons_eV": 2.93, "least_unscreened_plasma_energy_over_polarisations_eV": 1.79, "polarisation_of_plasmon_and_onset": "in the direction in which the crystal conducts best", "lowest_plasmon_eV": 10.8, "interband_onset_eV": null, "reflectance_percent": {"450 nm": 31, "550 nm": 25, "633 nm": 37, "650 nm": 38}, "permittivity_at_633_nm": {"ε1": 2.6, "ε2": 1.9}, "dip_in_reflectance": {"wavelength_nm": 550, "reflectance_percent": 25}, "interband_ε2": {"0.5 eV": 52, "0.75 eV": 27, "1 eV": 12, "1.25 eV": 6.7, "1.5 eV": 3.6, "2 eV": 1.8, "3 eV": 9.4, "5 eV": 4.0}, "colour_CIELAB": {"L*": 61, "a*": 10, "b*": -2, "C*": 10}, "sunlight_absorbed_by_an_opaque_piece_percent": 55, "daylight_through_a_10_nm_film_percent": 66, "width_of_hyperbolic_range_eV": 0.54, "absorption_of_a_small_sphere_in_water_um2_per_um3": {"400 to 700 nm": 20, "700 to 1350 nm": 11}, "mean_interband_ε2_from_800_to_2500_nm": 17}, "ground_state": {"method": "r²SCAN", "program": "dft", "energy_above_hull_meV_per_atom": 55, "magnetic_order": "none"}, "notes_on_the_results": {"notes": ["The free electrons' plasma energy is 2.93 eV (4.3 along b, 2.1 at 18° from a and 1.8 at 37° from c). The plasmon is given for light polarised in the direction in which the crystal conducts best. That polarisation's ε₁ first rises through zero at 2.23 eV, but with an ε₂ of 2.5 that is too damped to count as a plasmon. With such a loss a zero counts only if its width is under a fifth of its energy, and this one's width is 0.48 eV. The lowest zero that is sharp, or has little loss, is the plasmon at 10.80 eV.", "Up to 8 eV, the mean ε₂ of the transitions between bands has a local peak of 9.6 at 3.1 eV. For light polarised in the direction in which the crystal conducts best, the ε₂ of the transitions between bands is already over 1 at 0.3 eV, the lowest energy that is looked at, so no onset is given. A clear window, in which it stays under 1 just above the plasmon, is looked for only where the plasmon lies under 5 eV.", "At 633 nm, by axis, ε is −4.0 + 1.6i along b, 3.2 + 2.2i at 6° from c and 8.6 + 1.9i nearly perpendicular to the bc plane. Depending on the polarisation, the reflectance runs from 13 to 73%, a contrast of 60 points.", "Between 0.5 and 5 eV, a small sphere of it in water absorbs with its most prominent peak at 1.99 eV, where its cross-section for each volume is 47 μm² per μm³ and ε is −3.5 + 1.6i for the polarisation that absorbs most. By 5 eV that cross-section has risen further, to 73. The sphere's plasmon needs ε₁ near −3.5 and a small ε₂.", "From 1.55 eV to 2.09 eV the crystal is hyperbolic: ε₁ is negative for one polarisation and positive for another, and in both larger in size than ε₂. The loss matters least at 1.84 eV, where ε is −6.0 + 1.9i along b and 6.8 + 2.1i nearly perpendicular to the bc plane. Its lower end is set by the positive ε₁, and just beyond it ε is 3.6 + 3.6i nearly perpendicular to the bc plane. Its upper end is set by the negative ε₁, and just beyond it ε is −1.7 + 1.7i along b."]}, "run_times": {"this_property": ["r²SCAN single point with independent-particle optics (10 atoms, 270 k-points, 152 bands, k·p interpolation between the k-points): 49 s on 16 vCPUs (AMD EPYC)."]}}